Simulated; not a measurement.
{"formula": "NaCuMnSe2S", "space_group": "Cmcm", "property": "magnetic ground state among collinear orders", "method": {"name": "r²SCAN", "program": "dft", "known_error": "On metals of V to Ni other than oxides and halides in our tests, it told rightly whether a magnet has a net moment or is an antiferromagnet in 82 of 96, made strong magnets' net moments 14% too large on average, and gave moments to 13 of 22 that have no magnetic order. Its competing phases and elements may have used any of our builds. Put on one zero, their energies agreed within 0.13 meV per atom in nine of ten, but about one magnetic run in fifty ended in another state."}, "notes": ["The moments are spins alone, and a site's is that within a sphere whose radius is about 0.4 of its atom's shortest bond.", "The polarisation is averaged over about 0.1 eV.", "Moments that are too large can reverse the polarisation's sign, as they do in iron.", "In our tests r²SCAN made most magnetic metals' net moments too large, a few by over half. A weak moment can be several times too large, and even a large one may not be real.", "Without a U, r²SCAN can turn an insulating sulfide or selenide with moments into a metal, as r²SCAN did GaV₄S₈ in our tests, though most such metals had no gap in HSE06 either."], "caution": "Some of these results are doubtful; see the notes after them.", "values": {"magnetic_order": "ferromagnetic", "kind_of_order_is_decided_in_this_method": true, "net_moment_μB_per_formula_unit": 3.12, "magnetisation_T": 0.31, "site_moments_μB": {"Cu": -0.14, "Mn": 3.67, "Se": -0.13, "S": -0.13}, "spin_polarisation_at_fermi_level_percent": 66, "list_of_orders": [{"order": "parallel spins", "energy_meV_per_magnetic_atom": 0}, {"order": "spins opposed in none of the Mn–Mn pairs at 3.66 Å, none at 4.91 Å and all at 6.73 Å", "energy_meV_per_magnetic_atom": 18.5}, {"order": "spins opposed in none of the Mn–Mn pairs at 3.66 Å, half at 4.91 Å and none at 6.73 Å", "energy_meV_per_magnetic_atom": 29}, {"order": "spins opposed in half of the Mn–Mn pairs at 3.66 Å, none at 4.91 Å and 1/4 at 6.73 Å", "energy_meV_per_magnetic_atom": 37}, {"order": "spins opposed in none of the Mn–Mn pairs at 3.66 Å, all at 4.91 Å and none at 6.73 Å", "energy_meV_per_magnetic_atom": 64}]}, "structure": {"cell": {"a": 3.661, "b": 12.951, "c": 9.812}, "sites": [["Na", "4c", 0, 0.2633, 0.25], ["Cu", "4c", 0, 0.543, 0.25], ["Mn", "4a", 0, 0, 0], ["Se", "8f", 0, 0.3665, 0.5395], ["S", "4c", 0, 0.9404, 0.25]], "relaxed_in": "r²SCAN", "starting_structure": "a calculated one from the Open Quantum Materials Database"}, "ground_state": {"method": "r²SCAN", "program": "dft", "energy_above_hull_meV_per_atom": 50}, "notes_on_the_results": {"notes": ["By their coarse meshes of k-points, the list's energies can be several meV off.", "The pairs that S bridges at over 140° are Mn–S–Mn at 4.91 Å (145°).", "This is the lowest state found from 11 collinear starts. The list's distances and energies, per Mn, are from rougher runs with fewer k-points, on the structure relaxed from parallel spins. With the two compared states relaxed and with the full k-points, the best other state lies 21 meV per Mn higher. The list leaves out further states, from +42 up."]}}